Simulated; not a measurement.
{"series": "The inversion domain boundary of the type IDB* on (1 0 -1 0) in wurtzite InN, by normal strain", "what_changes": "the normal strain", "about": "These values are gathered from the members' own records, and the series may have further members that aren't given here. A pair of members is compared in the methods that have both. The methods disagree on it if two put it in opposite orders, each by more than any stated margin, and it's otherwise too close to tell if one is within that margin. Signs are counted likewise. A percentage is null where the mean size is within the margin. Agreement between methods doesn't show that they're right.", "quantities": [{"quantity": "the fault's energy, in mJ/m²", "methods_and_checks": [{"for": ["−3% of normal strain", "+3% of normal strain"], "about": "r²SCAN relaxed a member in the DFT code, with plane waves and PAW, and any other functional is a single point on that structure, scaled to its own volume but for HSE06 and TASK. The strain lies along the normal, with the plane's lattice held, and the crystal free to shear. Every functional's energy is at r²SCAN's constant normal stress, and counts the work done against that, which is most of the strain's effect, so their agreement on it says little. Boundaries of this sort haven't been checked against measurements. The effect of strain or of carriers hasn't been checked against measurements."}, {"for": ["none"], "about": "r²SCAN relaxed a member in the DFT code, with plane waves and PAW, and any other functional is a single point on that structure, scaled to its own volume but for HSE06 and TASK. Boundaries of this sort haven't been checked against measurements."}], "members": [{"member": "−3% of normal strain", "r2SCAN": 247.0, "HSE06": 230.0, "PBEsol": 247.0, "LDA": 269.0}, {"member": "none", "r2SCAN": 209.0, "HSE06": 194.0, "PBEsol": 207.0, "LDA": 228.0}, {"member": "+3% of normal strain", "r2SCAN": 169.0, "HSE06": 157.0, "PBEsol": 166.0, "LDA": 186.0}], "agreement": {"margin": 2.0, "all methods": {"on_each_member's_sign": {"agree": 3, "disagree": 0}, "on_each_pair's_order": {"agree": 3, "disagree": 0}}, "HSE06 against r2SCAN": {"on_each_member's_sign": {"agree": 3, "disagree": 0}, "on_each_pair's_order": {"agree": 3, "disagree": 0}, "mean_difference": -14.7, "mean_absolute_difference_as_percent_of_the_mean_size": 7.0, "mean_absolute_difference_in_changes_between_members_as_percent_of_their_mean_size": 6.4}, "PBEsol against r2SCAN": {"on_each_member's_sign": {"agree": 3, "disagree": 0}, "on_each_pair's_order": {"agree": 3, "disagree": 0}, "mean_difference": -1.67, "mean_absolute_difference_as_percent_of_the_mean_size": 0.8, "mean_absolute_difference_in_changes_between_members_as_percent_of_their_mean_size": 3.8}, "LDA against r2SCAN": {"on_each_member's_sign": {"agree": 3, "disagree": 0}, "on_each_pair's_order": {"agree": 3, "disagree": 0}, "mean_difference": 19.3, "mean_absolute_difference_as_percent_of_the_mean_size": 9.3, "mean_absolute_difference_in_changes_between_members_as_percent_of_their_mean_size": 6.4}}}, {"quantity": "the narrowing of the gap in the repeated cell, in eV", "methods_and_checks": [{"for": ["−3% of normal strain", "+3% of normal strain"], "about": "Repeating the fault confines an edge that it doesn't bind, which lessens a narrowing or makes it negative. A lone fault has no such part. r²SCAN relaxed a member in the DFT code, with plane waves and PAW, and any other functional is a single point on that structure, scaled to its own volume but for HSE06 and TASK. Against 12 measured falls of an exciton's energy at stacking faults, HSE06's narrowing had a median error of 23% (0.03 eV). It was within 15% for six of seven faults in 4H-SiC and 78% too large for the (4,1) fault, and 31 to 52% too small in GaN, ZnO and GaAs. Other boundaries' levels weren't checked. Cells half as long again moved five narrowings by 0.02 eV (14%) on average, and more than doubled 3C-SiC's, which is polar. The effect of strain or of carriers hasn't been checked against measurements."}, {"for": ["none"], "about": "Repeating the fault confines an edge that it doesn't bind, which lessens a narrowing or makes it negative. A lone fault has no such part. r²SCAN relaxed a member in the DFT code, with plane waves and PAW, and any other functional is a single point on that structure, scaled to its own volume but for HSE06 and TASK. Against 12 measured falls of an exciton's energy at stacking faults, HSE06's narrowing had a median error of 23% (0.03 eV). It was within 15% for six of seven faults in 4H-SiC and 78% too large for the (4,1) fault, and 31 to 52% too small in GaN, ZnO and GaAs. Other boundaries' levels weren't checked. Cells half as long again moved five narrowings by 0.02 eV (14%) on average, and more than doubled 3C-SiC's, which is polar."}], "members": [{"member": "−3% of normal strain", "HSE06": -0.019, "r2SCAN": -0.017, "TASK": -0.018}, {"member": "none", "HSE06": -0.007, "r2SCAN": 0.0, "TASK": -0.002}, {"member": "+3% of normal strain", "HSE06": -0.01, "TASK": -0.011}], "agreement": {"margin": 0.01, "all methods": {"on_each_member's_sign": {"agree": 1, "disagree": 0, "too_close_to_tell": 2}, "on_each_pair's_order": {"agree": 1, "disagree": 0, "too_close_to_tell": 2}}, "TASK against HSE06": {"on_each_member's_sign": {"agree": 1, "disagree": 0, "too_close_to_tell": 2}, "on_each_pair's_order": {"agree": 1, "disagree": 0, "too_close_to_tell": 2}, "mean_difference": 0.00167, "mean_absolute_difference_as_percent_of_the_mean_size": 19.4, "mean_absolute_difference_in_changes_between_members_as_percent_of_their_mean_size": null}, "r2SCAN against HSE06": {"on_each_member's_sign": {"agree": 1, "disagree": 0, "too_close_to_tell": 1}, "on_each_pair's_order": {"agree": 1, "disagree": 0}, "mean_difference": 0.0045, "mean_absolute_difference_as_percent_of_the_mean_size": 34.6, "mean_absolute_difference_in_changes_between_members_as_percent_of_their_mean_size": 41.7}}}]}